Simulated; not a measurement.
{"formula": "Ni3Se2", "space_group": "R32", "property": "band gap", "method": {"name": "HSE06, without phonons or spin–orbit coupling", "program": "dft", "known_error": "In our tests HSE06 closed several narrow gaps, of up to 0.3 eV, and an optical one of 0.75 eV. A zero can also be false where the real crystal has a lower symmetry."}, "notes": ["The calculation keeps the crystal's symmetry, so it could miss a gap that needs orbitals or charges to order, or atoms to pair."], "values": {"band_gap_eV": 0.0}, "structure": {"cell": {"a": 5.978, "c": 7.202}, "sites": [["Ni", "9d", 0.2473, 0, 0], ["Se", "6c", 0, 0, 0.2575]], "relaxed_in": "r²SCAN", "starting_structure": "a measured one from the Crystallography Open Database"}, "ground_state": {"method": "r²SCAN", "program": "dft", "energy_above_hull_meV_per_atom": 0, "band_gap_eV": 0.0, "magnetic_order": "none"}, "run_times": {"this_property": ["HSE06 single point with band energies (5 atoms, 256 k-points, bands at 4 k-points): 34 s on 16 vCPUs (AMD EPYC).", "HSE06 single point (5 atoms, 256 k-points): 18 s on 16 vCPUs (AMD EPYC).", "Together these used 14 vCPU-minutes."]}}